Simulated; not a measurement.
{"formula": "TaMoO5", "space_group": "C2/c", "property": "dielectric response", "method": {"name": "r²SCAN+U (U = 2.7 eV on Mo) finite displacements for the vibrations and the Born charges, by forces and Berry phases, and HSE06 perturbation theory for the electronic permittivity, at 0 K, in its magnetic order", "program": "dft", "known_error": "In our tests of this method on magnetic insulators in which HSE06 gave a value, most of them with a U, the electronic permittivity was typically 5% from the measured one (12 crystals, whose mean errors reached 10%), and the static one typically 7% (15, many measured at room temperature, whose mean errors reached 21%), but no tested crystal had a moment on a 4d or 5d metal."}, "notes": ["Perturbation theory here doesn't take r²SCAN with spin, so the electronic permittivity is HSE06's, on the same structure.", "The indices and the reflectance, at normal incidence, hold well below the gap and above the vibrations, and the polarisability is by Clausius and Mossotti's relation. A single permittivity is a mean over directions, and the single index and the reflectance follow from the mean electronic permittivity. The principal indices are listed lowest first, and the birefringence is their spread.", "Tensors have x along a and y in the plane of a and b, and a Born tensor is that of the atom at its site's listed position, with a row for each direction of the field. An element's sites are numbered in the structure's order.", "The listed frequencies are harmonic, at Γ and transverse, with each degenerate set given once, and a negative one is imaginary. Stability away from Γ wasn't calculated.", "The values leave out spin–orbit coupling.", "The remaining notes are on the crystal's structure and ground state.", "The gap in r²SCAN+U may be too narrow, but a U on Mo or W can also open a gap in a crystal that is really a metal.", "r²SCAN+U can choose the wrong magnetic order, or give one to a crystal that really has none.", "A U can give moments to a compound with one d electron that really has none, as it does the metal SrVO₃, and VO₂, whose ions really pair."], "caution": "Some of these results are doubtful; see the notes after them.", "structure": {"cell": {"a": 8.416, "b": 6.228, "c": 7.149, "beta": 115.06}, "sites": [["Ta", "4e", 0, 0.4705, 0.25], ["Mo", "4a", 0, 0, 0], ["O", "4e", 0, 0.1411, 0.25], ["O", "8f", 0.0171, 0.3168, 0.9534], ["O", "8f", 0.2424, 0.0309, 0.6309]], "relaxed_in": "r²SCAN+U (U = 2.7 eV on Mo)", "starting_structure": "a calculated one from the Alexandria database"}, "values": {"static_permittivity": null, "electronic_permittivity": 5.95, "ionic_permittivity": null, "refractive_index": 2.44, "principal_refractive_indices": [2.238, 2.368, 2.692], "birefringence": 0.454, "reflectance_below_the_gap": 0.175, "electronic_polarisability_Å3_per_formula_unit": 12.6, "static_permittivity_tensor": null, "electronic_permittivity_tensor": [[6.79, 0, 0.9], [0, 5.61, 0], [0.9, 0, 5.46]], "born_charges_e": [{"site": "Ta", "mean": 8.23, "tensor": [[10.07, 0, 1.44], [0, 7.15, 0], [1.85, 0, 7.46]]}, {"site": "Mo", "mean": 7.95, "tensor": [[9.35, -0.86, 1.9], [-0.1, 7.66, 1.28], [1.61, 0.38, 6.85]]}, {"site": "O1", "mean": -2.97, "tensor": [[-1.93, 0, 0.98], [0, -3.36, 0], [0.98, 0, -3.61]]}, {"site": "O2", "mean": -3.03, "tensor": [[-1.82, -0.81, 0.56], [-0.45, -4.4, 1.09], [0.52, 1.39, -2.87]]}, {"site": "O3", "mean": -3.58, "tensor": [[-6.93, -0.45, -2.72], [0.25, -1.33, 0.17], [-2.74, -0.22, -2.49]]}], "infrared_active_frequencies_cm-1": [-167, 110, 142, 165, 187, 192, 220, 237, 271, 287, 298, 343, 344, 359, 416, 511, 529, 548, 567, 666, 862], "permittivity_that_each_adds": null, "other_optical_frequencies_cm-1": [91, 98, 124, 148, 175, 202, 290, 355, 357, 387, 418, 439, 515, 628, 661, 673, 901, 931], "highest_polar_longitudinal_frequency_cm-1": 985}, "ground_state": {"method": "r²SCAN+U", "program": "dft", "energy_above_hull_meV_per_atom": 58, "magnetic_order": "ferromagnetic", "kind_of_order_is_decided_in_this_method": false}, "notes_on_the_results": {"notes": ["The static permittivity is too unsure to count as a result. A vibration at Γ is imaginary, at 167i cm⁻¹, so in r²SCAN+U the crystal would distort, unless zero-point motion or heat holds it. The ions' response holds only at a minimum. Moving the atoms along the vibration at 167i cm⁻¹ would lower the space group to Cc. From the electrons and the real vibrations alone, the static permittivity would be 53.6 along b, and from 17.0 to 31.0 in the plane of a and c, with a mean of 33.9. That leaves out a polar vibration that came out imaginary or at zero, so a real crystal's value may be far higher for a field along that vibration's dipole.", "The lowest optical vibration's kinetic energy is 76% O and 21% Ta, and the highest one's 100% O.", "By site, the lowest vibration's kinetic energy is 30% O3, 25% O2, 21% Ta and 21% O1.", "Where the gap without exact exchange is narrow or closed, as it is here, HSE06's electronic permittivity can be far off.", "The structure's symmetry forbids piezoelectricity.", "For comparison, the crystal was relaxed again and calculated wholly in PBEsol, with a U of 4.38 eV on Mo. Its volume there is 0.6% smaller. Its gap on the k-mesh is then 1.18 eV. That gives a mean electronic permittivity of 7.19 and no firm static one, with the lowest vibration at 148i cm⁻¹. That relaxation, and any run in PBEsol with phonons or Berry phases, count in this record's times, but not in its values.", "The remaining notes are on the crystal's structure and ground state.", "The magnetic order is undecided, since the lowest states are too close to rank with confidence.", "The gap depends on the order: in r²SCAN+U and on the same k-points, another state, with opposed spins and no net moment, has a gap that is 0.33 eV wider."]}, "run_times": {"this_property": ["r²SCAN+U finite-difference Γ-point phonons with their ground state (14 atoms, 144 k-points, spin-polarised): 4.2 min on 16 vCPUs (AMD EPYC).", "r²SCAN+U single point with Berry-phase polarisation, 22 runs (14 atoms, 294 k-points, spin-polarised): 16 to 86 s each on 16 vCPUs, summing to 17 min.", "HSE06 single point (14 atoms, 63 k-points, spin-polarised): 2.8 min on 16 vCPUs (Intel Xeon).", "HSE06 DFPT permittivity and Born charges with their ground state (14 atoms, 63 k-points, further k-points of its own for the field's response, spin-polarised): 6.6 min on 32 vCPUs (Intel Xeon).", "PBEsol+U single point, 4 runs (14 atoms, spin-polarised): from 8 s (32 k-points, light settings) to 12 s (60 k-points) on 4 vCPUs (AMD EPYC), summing to 39 s.", "PBEsol+U single point (14 atoms, 245 k-points, spin-polarised): 15 s on 16 vCPUs (AMD EPYC).", "PBEsol+U search for the lowest filling of the orbitals, 2 runs (14 atoms, 16 k-points, spin-polarised, light settings): 5 to 37 s each on 4 vCPUs (AMD EPYC).", "PBEsol+U relaxation (14 atoms, 60 k-points, spin-polarised, 7 steps): 11 s on 16 vCPUs (AMD EPYC).", "PBEsol+U single point with band energies, 3 runs (14 atoms, 245 k-points, spin-polarised): from 14 s (bands at 56 k-points) to 17 s (bands at 115 k-points) on 16 vCPUs (AMD EPYC), summing to 47 s.", "PBEsol+U DFPT Γ-point phonons, permittivity and Born charges with their ground state (14 atoms, 144 k-points, further k-points of its own for the field's response, spin-polarised): 2.9 min on 16 vCPUs (Intel Xeon).", "Together these used 11 vCPU-hours."]}}